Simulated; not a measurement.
{"formula": "Rb2Ce2PaSe6", "space_group": "C2/m", "property": "relaxed structure and formation energy", "method": {"name": "r²SCAN+rVV10", "program": "dft", "known_error": "On compounds of Pa to Cm in our tests, with or without rVV10, it missed over 50 measured formation enthalpies by 0.07 to 0.08 eV per atom and 147 volumes by 2.2% on average. Its competing phases and elements may have used any of our builds. Put on one zero, their energies agreed within 0.13 meV per atom in nine of ten, but about one magnetic run in fifty ended in another state."}, "notes": ["A learned potential took the relaxation's first steps, and DFT finished it. No distortion of lower symmetry was looked for, except any that an order of spins or orbitals brings, so the crystal may be unstable against one.", "The values with spin–orbit coupling rest on a further run, with no atom moved and the spins started along c. All the others leave it out. With Pa to Cm we haven't tested the coupling's effect on the formation energy against measurement, and it can differ much between functionals and between programs.", "The hull is built from a list of measured and predicted phases of these elements, in the same method. Most of those were relaxed by a learned potential and then loosely by DFT, which in a few left the potential's cell as it was.", "In our tests the cohesive energies of Th to Cm missed by up to 1 eV per atom.", "A label such as Se1 counts that element's sites, in the structure's order.", "The formation energy is relative to bcc Rb, fcc Ce, tetragonal Pa and trigonal Se.", "Our list of phases has no other structure of this formula, so none was compared.", "Few compounds of Pa have been made, so a missing competing phase is likelier than usual.", "r²SCAN leaves the 4f electron of trivalent Ce at the Fermi level, which can make an insulator a metal. A partly filled 4f shell has several states in r²SCAN, and a calculation can end in one that is up to 0.1 eV per atom above the lowest.", "A partly filled 5f shell has several states in r²SCAN, and a calculation can end in one that is up to 0.1 eV per atom above the lowest, with another gap and another ranking of the magnetic orders.", "The moments on protactinium are the spins alone, without the orbital moment, which opposes the spin and is usually as large or larger. The real moments on protactinium, and their order, may be quite different, or they may vanish.", "Protactinium has no stable isotope, so this crystal is radioactive.", "With spin–orbit coupling a gap in r²SCAN+rVV10 is usually too narrow, so it needn't be nearer the real one than the gap without.", "r²SCAN+rVV10 can choose the wrong magnetic order, or give one to a crystal that really has none.", "The moment on Ce is the spin alone, without the orbital moment, which opposes the spin and is usually larger."], "caution": "Some of these results are doubtful; see the notes after them.", "values": {"formation_energy_eV_per_atom": -1.898, "energy_above_hull_meV_per_atom": 24, "cohesive_energy_eV_per_atom": 4.94, "band_gap_eV": 0.76, "gap_is_direct": false, "least_direct_gap_eV": 0.92, "density_g_per_cm3": 4.97, "volume_Å3_per_atom": 35.13, "magnetic_order": "ferrimagnetic", "kind_of_order_is_decided_in_this_method": false, "net_moment_μB_per_formula_unit": 1.0, "formation_energy_with_spin_orbit_eV_per_atom": -1.896, "band_gap_with_spin_orbit_eV": 0.5, "dimensions_of_bonding": 3, "is_polar": false, "nearest_neighbours_Å": {"Pa–Se": 2.87, "Ce–Se": 2.98, "Rb–Se": 3.45}, "neighbours": {"Rb": "6 Se (2 at 3.45, 2 at 3.46 and 2 at 3.49 Å) [RbSe₆ octahedron, angles 74 to 104°]", "Ce": "6 Se (4 at 2.98 and 2 at 2.99 Å) [CeSe₆ octahedron, angles 83 to 95°]", "Pa": "6 Se (2 at 2.87 and 4 at 2.88 Å) [PaSe₆ octahedron]", "Se1": "1 Pa at 2.87 Å, 2 Ce at 2.98 Å and 2 Rb at 3.45 Å", "Se2": "1 Pa at 2.88 Å, 2 Ce at 2.98 and 2.99 Å and 2 Rb at 3.46 and 3.49 Å"}, "lowest_mixture_of_other_formulas": [{"formula": "RbCeSe2", "space_group": "R-3m", "share_of_atoms": 0.485, "formation_energy_eV_per_atom": -2.017, "structure_is_from": "the Materials Project"}, {"formula": "Rb2Pa2Se5", "space_group": "Cmce", "share_of_atoms": 0.273, "formation_energy_eV_per_atom": -1.65, "structure_is_from": "Alexandria"}, {"formula": "Ce2PaSe5", "space_group": "Pnma", "share_of_atoms": 0.242, "formation_energy_eV_per_atom": -2.037, "structure_is_by_analogy": true}], "energy_above_that_mixture_meV_per_atom": 24}, "structure": {"cell": {"a": 7.499, "b": 12.91, "c": 8.375, "beta": 107.6}, "sites": [["Rb", "4g", 0, 0.1699, 0], ["Ce", "4h", 0, 0.334, 0.5], ["Pa", "2c", 0, 0, 0.5], ["Se", "4i", 0.2535, 0, 0.3025], ["Se", "8j", 0.2276, 0.1617, 0.6972]], "relaxed_in": "r²SCAN+rVV10", "before_relaxation": {"source": "a calculated one from the Alexandria database", "space_group": "C2/m", "cell": {"a": 7.491, "b": 12.879, "c": 8.55, "beta": 107.18}, "sites": [["Rb", "4g", 0, 0.1695, 0], ["Ce", "4h", 0, 0.334, 0.5], ["Pa", "2c", 0, 0, 0.5], ["Se", "4i", 0.2535, 0, 0.3064], ["Se", "8j", 0.2258, 0.1611, 0.6937]]}}, "notes_on_the_results": {"notes": ["Through its 6 Se, Ce shares edges with 3 Ce and 3 Pa. Through its 6 Se, Pa shares edges with 6 Ce. That count leaves out Rb.", "The magnetic order is undecided, since the lowest states are too close to rank with confidence.", "The band gap runs from the top of the valence bands at Γ in the minority spin to the bottom of the conduction bands at the zone-boundary point k = (0, 0, 0.5) in the other. The least direct gap within one spin lies at the zone-boundary point k = (0.5, 0.5, −0.5). r²SCAN puts the filled 5f levels of protactinium too high and the empty ones too low, so the real gap may be much wider than r²SCAN's. Here k is in the reciprocal axes of the conventional cell."]}, "run_times": {"relaxation_and_ground_state": ["The learned potential PET-MAD, first guess at the structure, which DFT may not use (11 atoms): 8 s on 4 vCPUs (AMD EPYC).", "r²SCAN+rVV10 single point, 5 runs (11 atoms, spin-polarised): from 91 s (36 k-points, light settings) to 3.4 min (32 k-points, light settings) on 4 vCPUs (Intel Xeon), summing to 11 min.", "r²SCAN+rVV10 single point, 9 runs (spin-polarised): from 33 s (22 atoms, 16 k-points, light settings) to 78 s (22 atoms, 21 k-points, light settings) on 16 vCPUs, summing to 7.7 min.", "r²SCAN+rVV10 relaxation, 5 runs (spin-polarised): from 98 s (11 atoms, 48 k-points, 6 steps) to 9.2 min (22 atoms, 50 k-points, 5 steps) on 16 vCPUs, summing to 18 min.", "r²SCAN+rVV10 single point (11 atoms, 32 k-points, light settings): 13 s on 4 vCPUs (Intel Xeon).", "r²SCAN+rVV10 single point, 2 runs (22 atoms, 18 k-points, spin-polarised, light settings): 29 to 30 s each on 16 vCPUs (Intel Xeon).", "r²SCAN+rVV10 single point with band energies, 3 runs (11 atoms, spin-polarised): from 53 s (32 k-points, bands at 16 k-points) to 2.4 min (100 k-points, bands at 119 k-points) on 16 vCPUs (Intel Xeon), summing to 4.7 min.", "r²SCAN+rVV10+SOC single point with band energies, 2 runs (11 atoms, 32 k-points): 4.6 min (bands at 16 k-points) and 7.5 min (with a search for the band edges over many further k-points) on 16 vCPUs.", "Together these used 12 vCPU-hours."]}}